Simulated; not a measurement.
{"formula": "GaAl3N4", "space_group": "Pmn2_1", "property": "point defect", "of": {"defect": "N vacancy", "site": ["N", "4b", 0.2444, 0.6631, 0.3758]}, "method": {"name": "r²SCAN supercell at one k-point, searched from several starting structures in PBEsol, corrected for its size, and set against HSE06's band edges", "program": "VASP 6.6.1, with our DFT code for the band edges and the permittivity, and pydefect 0.10.1 for the correction", "known_error": "Seven anion vacancies' levels were 0.6 eV from measured ones on average; formation energies were 0.5 eV off for Schottky and Frenkel pairs, nearly all in halides, and a like calculation of neutral oxygen vacancies was 0.8 eV off."}, "notes": ["The remaining notes are on the crystal's structure and ground state.", "The gap in r²SCAN is typically 20 to 30% too narrow, by our tests."], "values": {"host_band_gap_eV": 4.96, "stable_charges": [3, 2, 1, 0, -1], "transition_levels": [{"charges": "+3/+2", "above_valence_band_eV": 0.73, "below_conduction_band_eV": 4.23}, {"charges": "+2/+1", "above_valence_band_eV": 0.88, "below_conduction_band_eV": 4.08}, {"charges": "+1/0", "above_valence_band_eV": 3.9, "below_conduction_band_eV": 1.07}, {"charges": "0/-1", "above_valence_band_eV": 4.46, "below_conduction_band_eV": 0.51}], "formation_energy_with_fermi_level_at_valence_band_top_eV": {"+3": -1.13, "+2": -0.4, "+1": 0.48, "0": 4.38, "-1": 8.84, "-2": 13.93, "-3": 19.64}, "formation_energy_with_fermi_level_in_mid_gap_eV": 2.96, "growth_for_these_energies": {"favours_the_defect": "most", "chemical_potentials_from_elements_at_0_K_eV": {"N": -1.31}, "in_equilibrium_with": ["elemental Ga", "solid AlN from the Materials Project"]}, "opposite_growth": {"chemical_potentials_from_elements_at_0_K_eV": {"N": -1.03}, "in_equilibrium_with": ["N₂ gas at 1000 K and 1 bar"], "adds_to_formation_energy_eV": 0.28}, "unpaired_electrons": {"+3": 0, "+2": 1, "+1": 0, "0": 1, "-1": 0}, "capture_of_a_carrier": {"charge_before": 0, "captures": "hole", "zero_phonon_line_eV": 3.9, "relaxation_energy_eV": 0.76, "mean_phonon_energy_meV": 64, "huang_rhys_factor": 12.0, "classical_barrier_to_nonradiative_capture_eV": 3.21, "emission_peak_if_radiative_eV": 3.13, "emission_width_at_300_K_eV": 0.57}}, "structure": {"cell": {"a": 6.248, "b": 5.41, "c": 5.039}, "sites": [["Ga", "2a", 0, 0.1661, 0], ["Al", "2a", 0, 0.8314, 0.4996], ["Al", "4b", 0.2499, 0.3339, 0.4995], ["N", "2a", 0, 0.1651, 0.3899], ["N", "2a", 0, 0.8248, 0.876], ["N", "4b", 0.2444, 0.6631, 0.3758]], "relaxed_in": "r²SCAN", "starting_structure": "a calculated one from the Alexandria database"}, "ground_state": {"method": "r²SCAN", "program": "our DFT code", "energy_above_hull_meV_per_atom": 2, "magnetic_order": "none"}, "notes_on_the_results": {"notes": ["Charges from +3 to −3 were calculated, in a supercell of 64 atoms whose images lie 9.7 Å apart. There, at one mean-value k-point, away from Γ, VASP relaxed 21 defect structures with PBEsol, and then, with r²SCAN, the best at each charge that the defect held. A relaxation stops, often at its first step in the second functional, once it is predicted to gain under 4 meV more in the first or 8 meV in the second, and that gain is counted. One that runs out of steps may have up to 50 meV left. The size correction (after Kumagai and Oba) uses a static permittivity of 8.1 to 9.4 by axis. Of three sites it is on the one that is lowest at a charge of +3, by 0.04 and 0.26 eV in PBEsol. Its other charges were started only there, and on another site its levels may differ.", "Aligned by the mean electrostatic potential, HSE06's valence-band top lies 0.64 eV below r²SCAN's, and its conduction-band bottom 0.12 eV above r²SCAN's, whose gap is 4.20 eV with the supercell's settings. Unless it is said below, a deep level stays put while those edges move, so its depth changes by that edge's shift.", "At a charge of +3, its 3 nearest Al (at first 1.89 Å away) move about 0.5 Å outwards, and its nearest Ga (at first 1.95 Å away) moves about 0.4 Å outwards. At a charge of +2, with one unpaired electron, its 3 nearest Al (at first 1.89 Å away) move by 0.2 to 0.4 Å outwards, and its nearest Ga (at first 1.95 Å away) moves about 0.15 Å outwards. At a charge of +1, its 3 nearest Al (at first 1.89 Å away) move about 0.1 Å outwards, and its nearest Ga (at first 1.95 Å away) moves about 0.1 Å inwards. At a charge of 0, with one unpaired electron and 34% of the atoms' spin on one Ga, its 3 nearest Al (at first 1.89 Å away) move by under 0.05 Å on average, and its nearest Ga (at first 1.95 Å away) moves about 0.05 Å inwards. At a charge of −1, its 3 nearest Al (at first 1.89 Å away) move about 0.1 Å inwards, and its nearest Ga (at first 1.95 Å away) moves about 0.1 Å inwards.", "These energies put the crystal 2 meV per atom above its competing phases of other formulas, which is within the functional's error, so it is taken as level with them, which narrows the chemical potentials' range or fixes them.", "At a charge of 0 the defect can capture a hole from the valence-band top, which frees 3.90 eV. The atoms then move, by 1.8 amu^½ Å in mass-weighted distance, and give 0.76 eV to phonons, so the emission peaks at 3.13 eV. Of that relaxation, 0.23 eV is the correction for the cell's size, mostly for the ions' polarisation beyond it. The motion and its forces are only those within the cell. By the forces that set off that motion, the phonons' mean energy is 64 meV, and so the Huang–Rhys factor is 12. That makes the band 0.52 eV wide at half its height in the cold, and 0.57 eV at 300 K. The two states' parabolas cross 3.2 eV up, which is the classical barrier to capture without light. Any error in HSE06's gap passes into these energies. Stiff modes rule the phonons' mean energy, so the Huang–Rhys factor is a lower bound. In our tests in GaN, this method's emission peaks were 0.15 to 0.9 eV too low.", "N₂ is taken as no richer than at 1000 K and 1 bar, and all else is at 0 K. With the Fermi level less than 0.38 eV above the valence-band top its energy is below zero, so it would form until it had pushed the Fermi level back.", "The size correction reaches 2.2 eV, so the energy at a charge of +3 and −3 is less sure. The charge +2 is stable by only 0.08 eV, which is within this method's error, so it may not be stable at all. HSE06 often makes so wide a gap too narrow, by a few tenths of an eV or, in the widest, by over 2 eV, so levels may lie further from one edge or both than is given, and one just inside the true gap may be missed. The edges' error also passes into the formation energies of charged states, and of those with a shallow or localised carrier."]}, "run_times": {"this_property": ["Our DFT code, r²SCAN single point (16 atoms, 54 k-points): 5 s on 4 vCPUs (AMD EPYC).", "Our DFT code, HSE06 single point (16 atoms, 36 k-points): 19 s on 16 vCPUs (AMD EPYC).", "Our DFT code, r²SCAN single point with band energies (16 atoms, 108 k-points, bands at 4 k-points): 7 s on 4 vCPUs (AMD EPYC).", "Our DFT code, r²SCAN DFPT Γ-point phonons, permittivity and Born charges with their ground state (16 atoms, 54 k-points, further k-points of its own for the field's response): 25 s on 16 vCPUs (AMD EPYC).", "pydefect, finite-size charge corrections, 26 runs: 2 to 3 s each on 4 vCPUs, summing to 59 s.", "Its runs, timed or not, include those on the perfect crystal, and any on an element, but not those behind its hull of competing phases."]}}